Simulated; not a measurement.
{"formula": "Ta2O5", "space_group": "Cm", "property": "point defect", "of": {"defect": "Hf on Ta's site", "site": ["Ta", "2a", 0.4796, 0, 0.4523]}, "method": {"name": "HSE06 supercell at one k-point, with the atoms held where r²SCAN left them after a search in PBEsol, and corrected for its size", "program": "VASP 6.6.1, with our DFT code for the band gap and the permittivities, and pydefect 0.10.1 for the correction", "known_error": "Only two deep acceptors' levels were checked, which were 0.06 and 0.13 eV deeper than measured; it binds localised holes less deeply than our study in r²SCAN, by up to 2 eV in the widest gaps."}, "notes": ["Charges from +1 to −1 were calculated, in a supercell of 84 atoms whose images lie 10.0 Å apart. There, at one mean-value k-point, away from Γ, VASP relaxed eleven defect structures with PBEsol, and then, with r²SCAN, the best at each charge that the defect held. A relaxation stops, often at its first step in the second functional, once it is predicted to gain under 4 meV more in the first or 8 meV in the second, and that gain is counted. One that runs out of steps may have up to 50 meV left. The size correction (after Kumagai and Oba) uses a static permittivity of 22 to 33 by axis. Of three sites it is on the one that is lowest at a charge of −1, by 0.07 and 0.15 eV in PBEsol. Its other charges were started only there, and on another site its levels may differ. Of the five sites that Ta has, only three were calculated.", "Where Hf has a partly filled d or f shell, its levels are less sure, since its structures and spins come from semilocal functionals, and a hybrid too can misplace such a shell.", "This Hf has no valence electron left to give once the defect's charge is −1, so at +1 the further holes are on the host's atoms. Only the nearest neighbours are listed, so longer bonds may be left out.", "Spin–orbit coupling is left out, though it is strong in the 5d shell of Hf, so any level or spin that involves that shell is less sure.", "The remaining notes are on the crystal's structure and ground state.", "In a wide-gap oxide of Ti, V, Nb, Ta, Mo or W, the gap in r²SCAN is typically 0 to 15% below the measured edge of absorption, by our tests."], "caution": "Some of these results are doubtful; see the notes after them.", "structure": {"cell": {"a": 12.646, "b": 6.989, "c": 7.149, "beta": 121.84}, "sites": [["Ta", "2a", 0, 0, 0], ["Ta", "2a", 0.0483, 0, 0.5536], ["Ta", "2a", 0.4796, 0, 0.4523], ["Ta", "2a", 0.5438, 0, 0.0457], ["Ta", "4b", 0.2739, 0.2641, 0.0405], ["O", "2a", 0.0739, 0, 0.3191], ["O", "2a", 0.3158, 0, 0.161], ["O", "2a", 0.5091, 0, 0.7393], ["O", "2a", 0.5946, 0, 0.3662], ["O", "2a", 0.7285, 0, 0.1449], ["O", "2a", 0.8262, 0, 0.9457], ["O", "2a", 0.9562, 0, 0.7042], ["O", "4b", 0.1249, 0.208, 0.0603], ["O", "4b", 0.165, 0.1949, 0.737], ["O", "4b", 0.4238, 0.2005, 0.9943], ["O", "4b", 0.4255, 0.269, 0.3751]], "relaxed_in": "r²SCAN", "starting_structure": "a calculated one from the Materials Project"}, "values": {"host_band_gap_eV": 4.64, "stable_charges": [1, 0, -1], "transition_levels": [{"charges": "+1/0", "above_valence_band_eV": 0.24, "below_conduction_band_eV": 4.39}, {"charges": "0/-1", "above_valence_band_eV": 0.84, "below_conduction_band_eV": 3.8}]}, "ground_state": {"method": "r²SCAN", "program": "our DFT code", "energy_above_hull_meV_per_atom": 56, "magnetic_order": "none"}, "notes_on_the_results": {"notes": ["VASP then ran HSE06 on three of the defect's structures and on the perfect cell, with the atoms held. Those are the states that were stable in r²SCAN or might become so, with any other spin that lay lowest in PBEsol but that neither of the two could hold, and the hybrid hasn't tested any other charge. The valence-band top is the perfect cell's highest level, moved by r²SCAN's step from its k-point to the true top, and the gap of 4.6 eV is HSE06's by our DFT code. These values leave out spin–orbit coupling, which narrows the ground state's gap by 0.04 eV.", "As the Fermi level rises through the gap, the defect's charge goes from +1 to 0, then −1. (+1/0) lies 0.24 eV above the valence-band top and 4.39 eV below the conduction-band bottom. (0/−1) lies 0.84 eV above the valence-band top and 3.80 eV below the conduction-band bottom.", "Counting from the valence-band top, the study from r²SCAN's energies, in the same gap, has (+1/0) unsettled at 0.06 eV; (0/−1) at 0.91 eV. That study's energy at a charge of 0 isn't plain r²SCAN's, whose self-interaction tends to spread a carrier. The trapped hole's energy is taken from its orbital, as calculated in the same structure without that carrier.", "At a charge of −1, it has 5 O at 1.95 to 2.09 Å, where Ta had 5 O at 1.85 to 2.02 Å. At a charge of 0, with one unpaired electron and 67% of the atoms' spin on one O, it has 5 O at 1.97 to 2.14 Å, where Ta had 5 O at 1.85 to 2.02 Å. At a charge of +1, it has 6 O at 1.90 to 2.18 Å, where Ta had 5 O at 1.85 to 2.02 Å, and lies 0.5 Å off the site, and 2 O atoms have moved 0.7 to 0.8 Å off their sites, and two O have formed a bond of 1.52 Å.", "At a charge of +1, HSE06 leaves a force of 0.8 eV/Å, net of any in the perfect cell, on an atom, so that state might gain up to some tenths of an eV by relaxing. With self-interaction taken out, the study in r²SCAN traps a hole 0.91 eV from the valence-band top, at a charge of 0. Methods can differ by half an eV or more on such a carrier, even on one structure.", "In the study in r²SCAN, the last hole at a charge of +1 is bound hardly more deeply, if at all, than one that traps itself in the perfect crystal, which gains 0.72 eV with its self-interaction avoided. So it may belong or pass to the host, and that charge may not be stable. In such a compound of Ta, HSE06's gap may be too wide as well as too narrow, and the levels' depths err with it.", "The remaining notes are on the crystal's structure and ground state.", "The crystal lies 56 meV per atom above another structure of this formula, one built by analogy with a form of Nb₂O₅, in space group C2/c.", "Another structure of this formula, one from the Materials Project in space group C2/m, lies 42 meV per atom below the crystal."]}, "run_times": {"this_property": ["Our DFT code, r²SCAN single point (21 atoms, 48 k-points): 16 s on 4 vCPUs (AMD EPYC).", "Our DFT code, HSE06 single point with band energies (21 atoms, 3×3×3 k-mesh, bands at 6 k-points): 1.9 min on 16 vCPUs (AMD EPYC).", "Our DFT code, r²SCAN single point with band energies (21 atoms, 75 k-points, bands at 4 k-points): 26 s on 4 vCPUs (AMD EPYC).", "Our DFT code, r²SCAN DFPT Γ-point phonons, permittivity and Born charges with their ground state (21 atoms, 48 k-points, further k-points of its own for the field's response): 69 s on 16 vCPUs (AMD EPYC).", "pydefect, finite-size charge corrections, 20 runs: 2 to 4 s each on 4 vCPUs, summing to 48 s.", "Its runs, timed or not, include those on the perfect crystal, and the semilocal search for the defect's structures."]}}